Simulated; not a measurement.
{"property": "capture of carriers at a defect's level", "host": "wurtzite GaN", "formula": "GaN", "space_group": "P6_3mc", "defect": "F on a site of N next to F on a site of N", "symbol": "F_N–F_N", "level": "(+1/0)", "method": "Every value is calculated by DFT, and not measured, in our plane-wave PAW DFT code. Each is under its method's name: the screened hybrid HSE06; DD-r²SCAN, which is r²SCAN with a share of 1/ε∞ = 0.184 of unscreened exact exchange; the middle-range hybrid HISS; or plain r²SCAN, whose gap is too narrow. The cell has 156 sites, on r²SCAN's lattice, with one mean-value k-point and smooth cutoffs centred on 510 eV (HSE06 and HISS) and 570 eV (DD-r²SCAN and r²SCAN). Each charge's start came from a search of many sites, shapes and spins in r²SCAN and HSE06, on an earlier build. HSE06 relaxed those starts. To find two states that a downhill path joins, one charge's structure is then given the other charge and relaxed. Each method relaxed both states at those spins, and followed each along the line through the minima, with closed shells kept unpolarised. Lower electronic states were searched for at both minima's structures, and not at the other points. The points take a looser SCF tolerance than the default, which moved a test's energy by under 0.2 meV. Where the carrier leaves its orbital on the defect, the difference of the two curves is extended as a straight line. Levels have Kumagai and Oba's correction (Phys. Rev. B 89, 195205), and count from that method's own band edges. The ions beyond the cell are added, as a second vibration that a point charge displaces, to the relaxation energies, Huang–Rhys factors, light, barriers and cross-sections. Cross-sections follow Alkauskas, Yan and Van de Walle (Phys. Rev. B 90, 075202), on each method's anharmonic curves. All take HSE06's electron–phonon coupling with the bands within 26 meV of the edge, uncorrected for the cell's charge, and a point charge's Sommerfeld factor at HSE06's harmonic mean mass. That analysis is by our own code. There is no spin–orbit coupling, dispersion term, vibrational entropy or narrowing of the gap by vibrations.", "lab_check": {"result": "This kind missed most of the marks that were set before it was compared with measurements. Only its levels passed. The figures are HSE06's, mostly for Si, Ge and GaN, and no gate oxide or silicon nitride was checked.", "levels": "Passed in HSE06 and DD-r²SCAN, and missed in the other two. 55 of 57 were found, and missed by 0.13 eV on average (10% of the gap), and by up to 0.67. DD-r²SCAN's missed by 0.13, HISS's by 0.18 and r²SCAN's by 0.28. Differences within a host missed by 0.14 eV, which is 90% of their mean size, though those over 0.2 eV had the right sign in 93% of pairs. The only three in oxides (Ga₂O₃ and ZnO) were all about 0.4 eV too shallow (34 to 71% of their depth). HSE06's gaps of GaN and AlN are 8% too narrow, and the other hybrids' 5 to 16% too wide. Oxides' gaps may be further off.", "relaxation_energies": "Missed. 20 were too large by 0.17 eV on average (53% of the measured mean), as an offset and not a factor, and the other hybrids' were larger still. In GaN about 0.07 eV of that comes from how the measured ones are defined. Changes within a host were good to 28%, and those over 0.1 eV had the right sign in 96% of pairs. Ten phonon energies were 37% too low, largely as they leave out the ions beyond the cell.", "light": "Missed. All 16 energies were too low, by 0.45 eV on average (17%; DD-r²SCAN's missed by 12% and HISS's by 11%) and by up to 1.3 in ZnO, though changes over 0.2 eV within a host all had the right sign. Ten widths in GaN were within 11% on average, but their order was unreliable.", "cross_sections": "Missed badly. 30 of 44 got a value. The 16 that release under three times their relaxation energy were off by a median factor of 10, and by up to 10⁵. The other 14 were off by a median factor of about 6,000, and by up to 10¹⁰ or more, nearly all too low, as were all 7 at attractive centres.", "barriers": "Missed. The cross-sections' own had a value for only 11, which missed by 0.02 eV on average, or as much as their size. Of the 16 classical barriers on the curves, 8 were under 0.1 eV, and the rest were 0.12 to 2.3 eV. So a high barrier or a small cross-section here doesn't show that the real capture is slow."}, "known_error": "A random sample, of 69 levels of 25 defects, was repeated in HSE06 in a cell about twice as large, at one k-point. In gaps over 2 eV the levels moved by 0.3% of the gap on average, the relaxation energies by 1.5% of their mean and the barriers by 5% of theirs. In narrower gaps those were 1.3%, 7% and 27%, the last mostly in a few cases. Cross-sections typically moved under twofold, but at worst by over 10⁵ (in Ge). By the later, fuller set of those repeats, about one in nine distances between the minima, and one in seven Huang–Rhys factors, moved by 10% or more. Searching 26 crossings in all coordinates changed their barriers by about 20% of their mean, and lowered 5 by over 0.1 eV. In a small cell, VASP's HSE06 repeated 172 sums of the two relaxation energies to 0.3% of their mean in the wider gaps, and to 0.5% in the narrower. In one more it ended in another electronic state, and was 55% higher. A barrier that rests on an extended curve is rough. Searching 61 defects again, with three times the random moves, found a lower state at 7 of their 183 stable charges (4%).", "definitions": "Q is the mass-weighted distance along the straight line from the higher charge's minimum (x = 0) to the lower's (x = 1). A charge's relaxation energy is its energy at the other's structure above its own minimum. Its phonon energy is from the cell's curvature along Q about that minimum, and its Huang–Rhys factor counts the phonons in its relaxation. A barrier on the curves is the least classical energy at which the two states meet, with the carrier at its band's edge. Tunnelling or a crossing off the line can make a real activation energy far lower, and a repulsive centre's field adds to it. Marcus's is (released − λ)²/4λ, for the mean relaxation energy λ, where the two are within twofold. A capture is inverted if it releases more than the final charge's relaxation energy. Light's energies are vertical ones, between the level and that band's edge. They're given where they lie in the gap and both charges keep the carrier on the defect, and don't show that it glows. A width is at half height, for a Gaussian. It takes one vibration along the line for all those in the cell, and so is narrower than they would give wherever soft and stiff ones both take part. A cross-section is for direct capture by many phonons alone, into one final structure, and is the coefficient over √(3kT/m), with the density-of-states mass. It leaves out capture through excited or hydrogen-like states, other vibrations, Auger capture and light, so a real one can be far larger. The carrier is taken to be in its band, though many oxides trap holes by themselves. A host's atom between the sites, with an empty site beside it, has sometimes just swung aside by about 1 Å, with its bonds whole. A small v is a vacancy.", "notes_with_values_in_HSE06_unless_they_name_another_method": ["Some of these results are doubtful; see the notes after them."], "band_gap_eV": {"HSE06": 3.21, "DD-r²SCAN": 3.69, "HISS": 4.06, "r²SCAN": 2.36}, "level_above_valence_band_eV": {"HSE06": 1.92, "DD-r²SCAN": 2.17, "HISS": 2.32, "r²SCAN": 1.37}, "distance_between_the_minima_u½Å": {"HSE06": 3.04, "DD-r²SCAN": 3.08, "HISS": 3.17, "r²SCAN": 2.96}, "longest_move_of_an_atom_Å": {"HSE06": 0.3, "DD-r²SCAN": 0.3, "HISS": 0.31, "r²SCAN": 0.29}, "part_of_each_relaxation_energy_from_ions_beyond_the_cell_eV": 0.14, "states": [{"charge": 1, "net_spin_μB": 1, "structure_in_HSE06": "One F lies 0.73 Å from a 4-fold site of N, with 3 Ga at 2.01 to 2.16 Å and 1 F at 2.39 Å. One F lies between the sites, with 2 Ga at 1.86 to 2.10 Å and 1 F at 2.39 Å. A 4-fold site of N is empty, 3.72 Å from the F and 1.44 Å from the F. Those two atoms are 2.39 Å apart.", "relaxation_energy_eV": {"HSE06": 1.01, "DD-r²SCAN": 1.05, "HISS": 1.15, "r²SCAN": 0.91}, "phonon_energy_meV": {"HSE06": 26, "DD-r²SCAN": 27, "HISS": 27, "r²SCAN": 26}, "Huang_Rhys_factor": {"HSE06": 35.0, "DD-r²SCAN": 36.0, "HISS": 39.0, "r²SCAN": 31.0}}, {"charge": 0, "net_spin_μB": 0, "structure_in_HSE06": "One F lies 0.95 Å from a 4-fold site of N, with 3 Ga at 1.92 to 2.37 Å and 1 F at 2.46 Å. One F lies between the sites, with 2 Ga at 1.90 to 2.05 Å and 1 F at 2.46 Å. A 4-fold site of N is empty, 3.73 Å from the F and 1.39 Å from the F. Those two atoms are 2.46 Å apart. Of the host's other atoms, these have drawn together: Ga–Ga from 3.18 to 2.47 Å.", "relaxation_energy_eV": {"HSE06": 1.14, "DD-r²SCAN": 1.19, "HISS": 1.32, "r²SCAN": 1.04}, "phonon_energy_meV": {"HSE06": 35, "DD-r²SCAN": 35, "HISS": 36, "r²SCAN": 34}, "Huang_Rhys_factor": {"HSE06": 30.0, "DD-r²SCAN": 32.0, "HISS": 35.0, "r²SCAN": 28.0}}], "electron_capture": {"reaction": "F_N–F_N(+1) + e⁻ → F_N–F_N(0)", "centre": "attractive", "energy_released_eV": {"HSE06": 1.29, "DD-r²SCAN": 1.52, "HISS": 1.74, "r²SCAN": 0.99}, "barrier_on_the_curves_eV": {"HSE06": 0.01, "DD-r²SCAN": 0.03, "HISS": 0.04, "r²SCAN": 0.0}, "Marcus's_barrier_eV": {"HSE06": 0.01, "DD-r²SCAN": 0.04, "HISS": 0.05, "r²SCAN": 0.0}, "emitted_light_eV": {"HSE06": 0.15, "DD-r²SCAN": 0.33, "HISS": 0.42}, "absorbed_light_that_frees_the_carrier_eV": {"HSE06": 2.31, "DD-r²SCAN": 2.57, "HISS": 2.89, "r²SCAN": 1.9}, "doubts_on_the_cross_section": "A value over 2.1e-13 cm² passes what s-wave scattering allows at 300 K, so it only shows that the capture is very fast.", "direct_multiphonon_cross_section_at_300_K_cm²": {"HSE06": 7.3e-13, "DD-r²SCAN": 4.3e-13, "HISS": 3.2e-13, "r²SCAN": 7.3e-13}, "its_range_among_the_hybrids_in_decades": 0.4, "in_HSE06": {"coupling_eV_per_u½Å": 0.1, "coupling_taken_at": "F_N–F_N(0)", "Sommerfeld_factor_at_300_K": 7.4, "coefficient_at_300_K_cm³_per_s": 1.9e-05, "cross_section_cm²": {"150 K": 1.5e-12, "450 K": 4.6e-13}, "its_activation_energy_near_300_K_eV": -0.03}}, "hole_capture": {"reaction": "F_N–F_N(0) + h⁺ → F_N–F_N(+1)", "centre": "neutral", "energy_released_eV": {"HSE06": 1.92, "DD-r²SCAN": 2.17, "HISS": 2.32, "r²SCAN": 1.37}, "barrier_rests_on_an_extended_curve_in": "HSE06, DD-r²SCAN, HISS and r²SCAN", "Marcus's_barrier_eV": {"HSE06": 0.17, "DD-r²SCAN": 0.24, "HISS": 0.24, "r²SCAN": 0.04}, "emitted_light_eV": {"HSE06": 0.91, "DD-r²SCAN": 1.12, "HISS": 1.17, "r²SCAN": 0.46}, "its_width_at_0_K_eV": {"HSE06": 0.44, "DD-r²SCAN": 0.45, "HISS": 0.47}, "absorbed_light_that_frees_the_carrier_eV": {"HSE06": 3.06, "DD-r²SCAN": 3.36, "HISS": 3.64}, "direct_multiphonon_cross_section_at_300_K_cm²": {"HSE06": 5.8e-18, "DD-r²SCAN": 4.2e-19, "HISS": 3.5e-19, "r²SCAN": 4.5e-16}, "its_range_among_the_hybrids_in_decades": 1.2, "in_HSE06": {"coupling_eV_per_u½Å": 0.012, "coupling_taken_at": "F_N–F_N(+1)", "Sommerfeld_factor_at_300_K": 1.0, "coefficient_at_300_K_cm³_per_s": 5.8e-11, "cross_section_cm²": {"150 K": 2.3e-18, "450 K": 1.5e-17}, "its_activation_energy_near_300_K_eV": 0.05}}, "agreement_between_methods": {"the_level_lies": {"in the gap's upper half": "HSE06, DD-r²SCAN, HISS and r²SCAN"}, "the_lower_barrier_on_the_curves_is": {"the electron's": "HSE06, DD-r²SCAN, HISS and r²SCAN"}, "the_electron's_capture_is": {"inverted": "HSE06, DD-r²SCAN and HISS", "not inverted": "r²SCAN"}, "the_hole's_capture_is": {"inverted": "HSE06, DD-r²SCAN, HISS and r²SCAN"}, "range_of_λ_among_the_hybrids_as_percent_of_its_mean": 14}, "atoms_in_HSE06": {"orbital_that_takes_the_carrier": "By Löwdin's projections at x = 0.5 and one k-point, which can make like atoms differ, it has 31% on Ga3 (mostly p), 18% on Ga7 (mostly p), 7% on N6 (mostly p), 7% on N5 (mostly p), 6% on N4 (mostly p) and 5% on N3 (mostly p), and 6% on the half of the atoms that is furthest from the defect.", "bonds_and_near_distances_that_change_most_Å_from_+1_to_0": ["Ga3–Ga7 2.865 → 2.468", "Ga7–F1 2.161 → 2.371", "Ga5–F1 2.024 → 1.930", "Ga4–F1 2.008 → 1.920", "Ga7–N2 1.935 → 2.017", "Ga3–N4 1.885 → 1.946"], "columns": "atom | place at x = 0, in Å from the defect's middle | move to x = 1, in Å | moments at x = 0 and 1, in μB | Bader charges likewise", "nearest_atoms": ["F1 | 1.13 -1.66 -0.31 | 0.19 0.16 -0.17 | 0.07 0.00 | -0.84 -0.84", "F2 | -0.06 0.33 0.28 | -0.03 0.05 0.01 | 0.02 0.00 | -0.85 -0.85", "Ga1 | -2.54 2.23 0.52 | 0.01 -0.01 -0.01 | 0.00 0.00 | 1.08 1.09", "Ga2 | -1.14 1.42 -1.79 | -0.01 0.00 0.02 | 0.00 0.00 | 1.30 1.29", "Ga3 | -1.14 -1.04 0.93 | 0.15 -0.15 -0.04 | 0.32 0.00 | 1.33 1.10", "Ga4 | 0.55 -1.40 -2.21 | 0.01 0.02 -0.03 | 0.01 0.00 | 1.74 1.75", "Ga5 | 2.33 -0.38 0.70 | 0.02 0.01 0.00 | 0.01 0.00 | 1.75 1.76", "Ga6 | 0.60 2.27 0.68 | 0.00 -0.01 0.00 | 0.00 0.00 | 1.64 1.65", "Ga7 | 0.46 -3.41 0.76 | -0.11 0.15 0.02 | 0.14 0.00 | 1.57 1.32", "N1 | 2.20 1.39 0.01 | 0.01 0.01 0.00 | 0.00 0.00 | -1.66 -1.67", "N2 | 2.09 -4.19 0.05 | -0.06 0.06 0.02 | 0.00 0.00 | -1.67 -1.66", "N3 | -1.10 -0.56 2.76 | 0.01 -0.01 -0.02 | 0.06 0.00 | -1.67 -1.69", "N4 | -2.73 -1.49 0.03 | 0.02 0.00 0.02 | 0.07 0.00 | -1.67 -1.69", "N5 | -1.11 -4.23 0.01 | -0.04 -0.06 0.00 | 0.06 0.00 | -1.67 -1.69", "N6 | 0.53 -3.30 2.68 | 0.00 -0.04 0.07 | 0.06 0.00 | -1.67 -1.69"]}, "curves_in_HSE06": {"columns": "x | Q in u½Å | the cell's energy in eV above its own minimum, of F_N–F_N(+1) | of F_N–F_N(0). Brackets mark a point that the curve leaves out, as one charge's electrons are changing their state there or before it, and a dash one that wasn't obtained.", "points": ["-2.57 | -7.81 | 2.637 | –", "-1.57 | -4.78 | 1.240 | (2.982)", "-0.94 | -2.85 | 0.554 | (2.355)", "-0.42 | -1.27 | 0.123 | 1.672", "0.00 | 0.00 | 0.000 | 0.996", "0.25 | 0.76 | 0.049 | 0.609", "0.50 | 1.52 | 0.204 | 0.291", "0.75 | 2.28 | 0.475 | 0.078", "1.00 | 3.04 | 0.869 | 0.000", "1.34 | 4.08 | (1.273) | 0.167", "1.64 | 4.98 | – | 0.627", "1.93 | 5.86 | – | 1.431", "2.21 | 6.72 | – | 2.640"]}, "host_crystal": {"primitive_cell_Å": ["3.1839 0.0000 0.0000", "-1.5920 2.7574 0.0000", "0.0000 0.0000 5.1846"], "supercell_matrix": [[3, -1, 1], [-2, -3, 2], [1, -2, -2]], "nearest_image_Å": 12.6, "means_over_directions_in_r²SCAN": {"optical_permittivity": 5.43, "static_permittivity": 9.95, "mean_longitudinal_optical_phonon_meV": 91}, "masses_of_one_band_and_valley_in_HSE06": {"electron": {"density_of_states": 0.2, "harmonic_mean": 0.2}, "hole": {"density_of_states": 1.4, "harmonic_mean": 0.51}}}, "notes_on_the_results": {"notes_with_values_in_HSE06_unless_they_name_another_method": ["This F_N–F_N(+1) lies 0.44 eV above the lowest that was found at that charge, and so is metastable. The level between the two charges' lowest states is at 2.35 eV from the valence band's edge.", "In F_N–F_N(+1), F has left its site.", "F_N–F_N(+1) is never the lowest charge (a negative U), by at least 0.23 eV: +2 and 0 are equal at 2.59 eV from the valence band's edge.", "In F_N–F_N(0), F has left its site."]}, "run_times": ["HSE06 relaxation and search for lower electronic states in our DFT code, 4 runs (156 atoms): 20 to 30 s each on one H100.", "HSE06 in our DFT code: both charges' relaxations, the points of both curves, and the searches for lower electronic states (156 atoms): 158 s on one H100.", "HSE06 relaxation of the perfect supercell, and band edges in the primitive cell, in our DFT code (156 atoms): 16 s on one H200.", "HSE06 electron–phonon couplings with the band edges in our DFT code (156 atoms): 122 s on one H100.", "DD-r²SCAN in our DFT code: both charges' relaxations, the points of both curves, and the searches for lower electronic states (156 atoms): 206 s on one H100.", "DD-r²SCAN relaxation of the perfect supercell, and band edges in the primitive cell, in our DFT code (156 atoms): 23 s on one H200.", "HISS in our DFT code: both charges' relaxations, the points of both curves, and the searches for lower electronic states (156 atoms): 244 s on one H100.", "HISS relaxation of the perfect supercell, and band edges in the primitive cell, in our DFT code (156 atoms): 27 s on one H200.", "r²SCAN in our DFT code: both charges' relaxations, the points of both curves, and the searches for lower electronic states (156 atoms): 808 s on 32 vCPUs (AMD EPYC 9755).", "r²SCAN relaxation of the perfect supercell, and band edges in the primitive cell, in our DFT code (156 atoms): 24 s on 32 vCPUs (AMD EPYC)."]}